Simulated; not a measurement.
{"formula": "GaBr3", "space_group": "P2_1/c", "property": "relaxed structure and ground state", "method": {"name": "vdW-DF-cx", "program": "VASP 6.6.1", "in_general": "The crystal is relaxed with density functional theory in VASP, a plane-wave PAW code, using vdW-DF-cx, a nonlocal van der Waals functional, with spin. DFT starts from a learned potential's guess (PET-MAD or PET-OMat) where that lies near the starting structure, and from the starting structure too where the guess goes far. A few collinear magnetic orders are tried wherever a moment survives, and the relaxation keeps the starting symmetry unless such an order lowers it. All this is at 0 K, for perfectly ordered crystals, without zero-point energy, spin–orbit coupling or a Hubbard U. VASP gives the energies, forces and stresses, and our own optimiser moves the atoms and the cell, with the stress corrected for the finite cutoff."}, "values": {"volume_Å3_per_atom": 32.58, "density_g_per_cm3": 3.94, "formation_energy_eV_per_atom": -0.772, "band_gap_eV": 3.06, "least_direct_gap_eV": 3.08, "magnetic_order": "none"}, "structure": {"cell": {"a": 8.894, "b": 5.601, "c": 10.984, "beta": 107.69}, "sites": [["Ga", "4e", 0.2005, 0.0013, 0.0492], ["Br", "4e", 0.0006, 0.7271, 0.3834], ["Br", "4e", 0.3286, 0.2467, 0.4504], ["Br", "4e", 0.3301, 0.749, 0.7113]], "relaxed_in": "vdW-DF-cx", "starting_structure": "a measured one from the Crystallography Open Database", "before_relaxation": {"space_group": "P2_1/c", "cell": {"a": 8.874, "b": 5.637, "c": 11.006, "beta": 107.81}, "sites": [["Ga", "4e", 0.2005, 0.0022, 0.0496], ["Br", "4e", 0.0014, 0.7233, 0.385], ["Br", "4e", 0.3276, 0.2485, 0.4531], ["Br", "4e", 0.3297, 0.7439, 0.7096]]}}, "measured": ["Measured at an unlisted temperature: a = 8.874 Å, b = 5.637 Å, c = 11.006 Å and β = 107.81° (Zeitschrift für Kristallographie 219, 88, 2004; COD 8103998). The relaxed volume is 0.6% smaller. In the measured cell, the relaxed fractional coordinates put every atom within 0.04 Å of its measured place."], "notes_on_the_results": {"notes": ["Relaxed GaBr₃: space group P2_1/c, 16 atoms in the primitive cell, 32.58 Å³ per atom, 3.94 g/cm³", "Neighbours: Ga has 4 Br (2 at 2.28 and 2 at 2.48 Å) [GaBr₄ tetrahedron, angles 93 to 123°]. Br1 has 2 Ga at 2.48 Å (87° apart). Br2 has 1 Ga at 2.28 Å. Br3 has 1 Ga at 2.28 Å. The shortest Ga–Ga distance is 3.40 Å.", "The strongest bonds, judged by their lengths, form separate Ga₂Br₆ groups, and the shortest contact between those is Br–Br at 3.82 Å.", "Formation energy: −0.772 eV per atom, from α-Ga (space group Cmce) and solid Br₂ (space group Cmce).", "Magnetism: no moments survive from a start with parallel spins.", "Band gap (vdW-DF-cx): 3.06 eV, indirect, from a point near k = (0.28, 0.33, 0.37) to Γ. The least direct gap is 3.08 eV, at Γ. Here k is in the reciprocal axes of the conventional cell."]}, "run_times": {"this_calculation": ["VASP, vdW-DF-cx single point (16 atoms, 12 k-points, spin-polarised, light settings): 46 s on 32 vCPUs (AMD EPYC).", "The learned potential PET-OMat, finite-difference Hessian to precondition DFT's relaxation, 2 runs (16 atoms): 10 to 12 s each on 4 vCPUs (AMD EPYC).", "VASP, vdW-DF-cx relaxation, 2 runs (16 atoms): 3.7 min (36 k-points, 3 steps) and 4.0 min (12 k-points, 6 steps) on 32 vCPUs.", "VASP, vdW-DF-cx single point with band energies (16 atoms, 24 k-points, bands at 102 k-points): 3.9 min on 32 vCPUs (AMD EPYC).", "Together these used 6.6 vCPU-hours."]}}